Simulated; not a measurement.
{"material": "amorphous Si₀.₈Be₀.₂O₁.₈ on 4H-SiC", "family": "amorphous insulators on GaN and silicon carbide", "design": {"channel": "4H-SiC", "host": "Si", "guest": "Be", "share": 0.2, "nitrogen": 0}, "what": "one periodic stack of amorphous Si₀.₈Be₀.₂O₁.₈ and 4H-SiC(0001), with two interfaces", "formula": "Be8C120H24O84Si152", "method": "Quenched from the melt with the learned potential PET-MAD, and partly relaxed in r²SCAN with the channel's inner planes held. The barriers use this stack's line-up, HSE06 edges for the channel, and dielectric-dependent PBE0 edges for the vibrating glass. The channel is two mirrored halves, whose backs are capped with hydrogen and face each other across a gap.", "check_against_measurements": {"summary": "Barriers for holes were compared with 18 photoemission values from three groups, mostly of simple oxides on GaN. A change of insulator within one group's values was 0.63 eV off, against 1.03 eV for predicting no change, but among the metal oxides alone it was hardly better than predicting no change. Barriers for electrons failed the same check (1.6 eV off, no better than no change), and oxynitrides, the interface's own dipole and the other properties are unchecked.", "properties": {"barrier for holes": {"bar": "missed, with an error in a change of 0.63 eV, where 0.5 was allowed and predicting no change gives 1.03", "least_change_taken_as_resolved": "0.65 eV"}}, "failed": {"barrier for electrons": "an error in a change of 1.63 eV, against a bar of 0.50 and 1.60 for predicting no change"}}, "known_limit": "Against 12 measured cases on GaN and SiC, ten of this method's conduction edges were within about 0.8 eV, as often high as low. MgO's was about 3 eV too low, and that of an oxide of Al and Ti 1.5 eV too high. So a change in the barrier for electrons between insulators was no better than predicting none.", "caveats": ["By our own rule, a cell is partly crystallised if its cations' strongest Bragg peak is over half a perfect crystal's. Glassy ones have 0.15 to 0.4 of it, and some lie between.", "The hybrid's gaps of these glasses can miss those of real films by about 2 eV either way. Silica's is 9.9 eV against a measured 8.9 (Afanas'ev and Stesmans, 2000), and MgO's barriers on GaN are 2.3 eV for holes and 0.1 for electrons, against a measured 1.2 and 2.8 (Supardan and colleagues, 2019)."], "against_photoemission": "This very pair wasn't compared. In the check's SiO₂ on 4H-SiC, the insulator's conduction edge over the channel's valence edge is 0.13 eV above one group's measured value, and the barrier for holes is 0.88 eV above one group's measured value. This design may miss by another amount.", "quench_ps": 13.8, "partly_crystallised": false, "strongest_bragg_peak_of_the_cations": 0.223, "barriers_ev": {"electrons": 3.273, "holes": 2.878}, "r2scan_gap_at_one_k_point_ev": 2.903, "largest_force_left_ev_angstrom": 0.053, "structure_from_learned_potential": {"lattice_angstrom": [[9.228, 5.328, 0.0], [-9.228, 5.328, 0.0], [0.0, 0.0, 46.293]], "sites_fractional": [["Si", 0.0048, 0.5042, 0.5949], ["Si", 0.17, 0.8421, 0.5911], ["Si", 0.9979, 0.9999, 0.5916], ["Si", 0.1722, 0.3401, 0.5931], ["Si", 0.3357, 0.6673, 0.591], ["Si", 0.3346, 0.1714, 0.5899], ["Si", 0.5, 0.5045, 0.59], ["Si", 0.6695, 0.8351, 0.5914], ["Si", 0.4962, 0.9957, 0.5908], ["Si", 0.6616, 0.3309, 0.5925], ["Si", 0.8332, 0.6696, 0.5921], ["Si", 0.8327, 0.1673, 0.5935], ["C", 0.1685, 0.6713, 0.5795], ["C", 0.3355, 0.0047, 0.577], ["C", 0.1654, 0.1688, 0.5794], ["C", 0.333, 0.5015, 0.5766], ["C", 0.5022, 0.8334, 0.5781], ["C", 0.5013, 0.3372, 0.5775], ["C", 0.6682, 0.6687, 0.5775], ["C", 0.8338, 0.0034, 0.5781], ["C", 0.6653, 0.1659, 0.5794], ["C", 0.8334, 0.4996, 0.5811], ["C", 0.0007, 0.8346, 0.578], ["C", 0.0015, 0.3357, 0.5804], ["Si", 0.1665, 0.667, 0.538], ["Si", 0.3337, 0.0007, 0.5368], ["Si", 0.1659, 0.1672, 0.5378], ["Si", 0.3329, 0.5, 0.5368], ["Si", 0.5006, 0.8331, 0.5373], ["Si", 0.5005, 0.3341, 0.537], ["Si", 0.667, 0.6671, 0.5372], ["Si", 0.8334, 0.0009, 0.5375], ["Si", 0.6666, 0.1665, 0.5379], ["Si", 0.8335, 0.4999, 0.5385], ["Si", 0.9999, 0.8334, 0.5374], ["Si", 0.0004, 0.3338, 0.5385], ["C", 0.1667, 0.5, 0.5241], ["C", 0.3333, 0.8333, 0.5241], ["C", 0.1667, 1.0, 0.5241], ["C", 0.3333, 0.3333, 0.5241], ["C", 0.5, 0.6667, 0.5241], ["C", 0.5, 0.1667, 0.5241], ["C", 0.6667, 0.5, 0.5241], ["C", 0.8333, 0.8333, 0.5241], ["C", 0.6667, 1.0, 0.5241], ["C", 0.8333, 0.3333, 0.5241], ["C", 0.0, 0.6667, 0.5241], ["C", 0.0, 0.1667, 0.5241], ["Si", 0.1667, 0.5, 0.4832], ["Si", 0.3333, 0.8333, 0.4832], ["Si", 0.1667, 1.0, 0.4832], ["Si", 0.3333, 0.3333, 0.4832], ["Si", 0.5, 0.6667, 0.4832], ["Si", 0.5, 0.1667, 0.4832], ["Si", 0.6667, 0.5, 0.4832], ["Si", 0.8333, 0.8333, 0.4832], ["Si", 0.6667, 1.0, 0.4832], ["Si", 0.8333, 0.3333, 0.4832], ["Si", 0.0, 0.6667, 0.4832], ["Si", 0.0, 0.1667, 0.4832], ["C", 0.1667, 0.6667, 0.4696], ["C", 0.3333, 0.0, 0.4696], ["C", 0.1667, 0.1667, 0.4696], ["C", 0.3333, 0.5, 0.4696], ["C", 0.5, 0.8333, 0.4696], ["C", 0.5, 0.3333, 0.4696], ["C", 0.6667, 0.6667, 0.4696], ["C", 0.8333, 0.0, 0.4696], ["C", 0.6667, 0.1667, 0.4696], ["C", 0.8333, 0.5, 0.4696], ["C", 0.0, 0.8333, 0.4696], ["C", 0.0, 0.3333, 0.4696], ["Si", 0.1667, 0.6667, 0.4288], ["Si", 0.3333, 0.0, 0.4288], ["Si", 0.1667, 0.1667, 0.4288], ["Si", 0.3333, 0.5, 0.4288], ["Si", 0.5, 0.8333, 0.4288], ["Si", 0.5, 0.3333, 0.4288], ["Si", 0.6667, 0.6667, 0.4288], ["Si", 0.8333, 0.0, 0.4288], ["Si", 0.6667, 0.1667, 0.4288], ["Si", 0.8333, 0.5, 0.4288], ["Si", 0.0, 0.8333, 0.4288], ["Si", 0.0, 0.3333, 0.4288], ["C", 1.0, 0.5, 0.4153], ["C", 0.1667, 0.8333, 0.4153], ["C", 0.0, 0.0, 0.4153], ["C", 0.1667, 0.3333, 0.4153], ["C", 0.3333, 0.6667, 0.4153], ["C", 0.3333, 0.1667, 0.4153], ["C", 0.5, 0.5, 0.4153], ["C", 0.6667, 0.8333, 0.4153], ["C", 0.5, 1.0, 0.4153], ["C", 0.6667, 0.3333, 0.4153], ["C", 0.8333, 0.6667, 0.4153], ["C", 0.8333, 0.1667, 0.4153], ["Si", 1.0, 0.5, 0.3744], ["Si", 0.1667, 0.8333, 0.3744], ["Si", 0.0, 0.0, 0.3744], ["Si", 0.1667, 0.3333, 0.3744], ["Si", 0.3333, 0.6667, 0.3744], ["Si", 0.3333, 0.1667, 0.3744], ["Si", 0.5, 0.5, 0.3744], ["Si", 0.6667, 0.8333, 0.3744], ["Si", 0.5, 1.0, 0.3744], ["Si", 0.6667, 0.3333, 0.3744], ["Si", 0.8333, 0.6667, 0.3744], ["Si", 0.8333, 0.1667, 0.3744], ["C", 0.1667, 0.6667, 0.3608], ["C", 0.3333, 0.0, 0.3608], ["C", 0.1667, 0.1667, 0.3608], ["C", 0.3333, 0.5, 0.3608], ["C", 0.5, 0.8333, 0.3608], ["C", 0.5, 0.3333, 0.3608], ["C", 0.6667, 0.6667, 0.3608], ["C", 0.8333, 0.0, 0.3608], ["C", 0.6667, 0.1667, 0.3608], ["C", 0.8333, 0.5, 0.3608], ["C", 0.0, 0.8333, 0.3608], ["C", 0.0, 0.3333, 0.3608], ["H", 0.1667, 0.6667, 0.3377], ["H", 0.3333, 0.0, 0.3377], ["H", 0.1667, 0.1667, 0.3377], ["H", 0.3333, 0.5, 0.3377], ["H", 0.5, 0.8333, 0.3377], ["H", 0.5, 0.3333, 0.3377], ["H", 0.6667, 0.6667, 0.3377], ["H", 0.8333, 0.0, 0.3377], ["H", 0.6667, 0.1667, 0.3377], ["H", 0.8333, 0.5, 0.3377], ["H", 0.0, 0.8333, 0.3377], ["H", 0.0, 0.3333, 0.3377], ["Si", 0.9981, 0.5091, 0.9993], ["Si", 0.1707, 0.8369, 0.0006], ["Si", 0.0038, 0.0075, 0.001], ["Si", 0.1661, 0.3374, 0.0007], ["Si", 0.334, 0.6674, 0.0003], ["Si", 0.332, 0.1708, 0.9994], ["Si", 0.4995, 0.5096, 0.9988], ["Si", 0.6625, 0.8339, 0.0013], ["Si", 0.4991, 0.0021, 0.0017], ["Si", 0.6697, 0.3351, 0.9981], ["Si", 0.8358, 0.6814, 0.9993], ["Si", 0.8306, 0.1699, 0.9995], ["C", 0.1673, 0.6691, 0.0134], ["C", 0.3332, 0.0056, 0.0138], ["C", 0.1671, 0.1712, 0.0142], ["C", 0.3313, 0.5008, 0.0144], ["C", 0.4979, 0.8352, 0.0149], ["C", 0.5016, 0.3379, 0.0108], ["C", 0.6678, 0.6705, 0.0143], ["C", 0.8344, 0.0036, 0.0124], ["C", 0.667, 0.1702, 0.0141], ["C", 0.8313, 0.5077, 0.0122], ["C", 0.0044, 0.8409, 0.0136], ["C", 0.9983, 0.3387, 0.0123], ["Si", 0.1669, 0.6667, 0.0543], ["Si", 0.3332, 0.0011, 0.0545], ["Si", 0.1668, 0.1671, 0.0548], ["Si", 0.333, 0.5001, 0.0546], ["Si", 0.4994, 0.8333, 0.0549], ["Si", 0.5006, 0.3343, 0.0533], ["Si", 0.6667, 0.6667, 0.0545], ["Si", 0.8336, 0.0007, 0.0542], ["Si", 0.667, 0.1676, 0.0545], ["Si", 0.8324, 0.5014, 0.0537], ["Si", 0.0007, 0.8346, 0.0546], ["Si", 0.9997, 0.3348, 0.0539], ["C", 0.1667, 0.5, 0.0679], ["C", 0.3333, 0.8333, 0.0679], ["C", 0.1667, 1.0, 0.0679], ["C", 0.3333, 0.3333, 0.0679], ["C", 0.5, 0.6667, 0.0679], ["C", 0.5, 0.1667, 0.0679], ["C", 0.6667, 0.5, 0.0679], ["C", 0.8333, 0.8333, 0.0679], ["C", 0.6667, 1.0, 0.0679], ["C", 0.8333, 0.3333, 0.0679], ["C", 0.0, 0.6667, 0.0679], ["C", 0.0, 0.1667, 0.0679], ["Si", 0.1667, 0.5, 0.1088], ["Si", 0.3333, 0.8333, 0.1088], ["Si", 0.1667, 1.0, 0.1088], ["Si", 0.3333, 0.3333, 0.1088], ["Si", 0.5, 0.6667, 0.1088], ["Si", 0.5, 0.1667, 0.1088], ["Si", 0.6667, 0.5, 0.1088], ["Si", 0.8333, 0.8333, 0.1088], ["Si", 0.6667, 1.0, 0.1088], ["Si", 0.8333, 0.3333, 0.1088], ["Si", 0.0, 0.6667, 0.1088], ["Si", 0.0, 0.1667, 0.1088], ["C", 0.1667, 0.6667, 0.1224], ["C", 0.3333, 0.0, 0.1224], ["C", 0.1667, 0.1667, 0.1224], ["C", 0.3333, 0.5, 0.1224], ["C", 0.5, 0.8333, 0.1224], ["C", 0.5, 0.3333, 0.1224], ["C", 0.6667, 0.6667, 0.1224], ["C", 0.8333, 0.0, 0.1224], ["C", 0.6667, 0.1667, 0.1224], ["C", 0.8333, 0.5, 0.1224], ["C", 0.0, 0.8333, 0.1224], ["C", 0.0, 0.3333, 0.1224], ["Si", 0.1667, 0.6667, 0.1632], ["Si", 0.3333, 0.0, 0.1632], ["Si", 0.1667, 0.1667, 0.1632], ["Si", 0.3333, 0.5, 0.1632], ["Si", 0.5, 0.8333, 0.1632], ["Si", 0.5, 0.3333, 0.1632], ["Si", 0.6667, 0.6667, 0.1632], ["Si", 0.8333, 0.0, 0.1632], ["Si", 0.6667, 0.1667, 0.1632], ["Si", 0.8333, 0.5, 0.1632], ["Si", 0.0, 0.8333, 0.1632], ["Si", 0.0, 0.3333, 0.1632], ["C", 1.0, 0.5, 0.1767], ["C", 0.1667, 0.8333, 0.1767], ["C", 0.0, 0.0, 0.1767], ["C", 0.1667, 0.3333, 0.1767], ["C", 0.3333, 0.6667, 0.1767], ["C", 0.3333, 0.1667, 0.1767], ["C", 0.5, 0.5, 0.1767], ["C", 0.6667, 0.8333, 0.1767], ["C", 0.5, 1.0, 0.1767], ["C", 0.6667, 0.3333, 0.1767], ["C", 0.8333, 0.6667, 0.1767], ["C", 0.8333, 0.1667, 0.1767], ["Si", 1.0, 0.5, 0.2176], ["Si", 0.1667, 0.8333, 0.2176], ["Si", 0.0, 0.0, 0.2176], ["Si", 0.1667, 0.3333, 0.2176], ["Si", 0.3333, 0.6667, 0.2176], ["Si", 0.3333, 0.1667, 0.2176], ["Si", 0.5, 0.5, 0.2176], ["Si", 0.6667, 0.8333, 0.2176], ["Si", 0.5, 1.0, 0.2176], ["Si", 0.6667, 0.3333, 0.2176], ["Si", 0.8333, 0.6667, 0.2176], ["Si", 0.8333, 0.1667, 0.2176], ["C", 0.1667, 0.6667, 0.2312], ["C", 0.3333, 0.0, 0.2312], ["C", 0.1667, 0.1667, 0.2312], ["C", 0.3333, 0.5, 0.2312], ["C", 0.5, 0.8333, 0.2312], ["C", 0.5, 0.3333, 0.2312], ["C", 0.6667, 0.6667, 0.2312], ["C", 0.8333, 0.0, 0.2312], ["C", 0.6667, 0.1667, 0.2312], ["C", 0.8333, 0.5, 0.2312], ["C", 0.0, 0.8333, 0.2312], ["C", 0.0, 0.3333, 0.2312], ["H", 0.1667, 0.6667, 0.2543], ["H", 0.3333, 0.0, 0.2543], ["H", 0.1667, 0.1667, 0.2543], ["H", 0.3333, 0.5, 0.2543], ["H", 0.5, 0.8333, 0.2543], ["H", 0.5, 0.3333, 0.2543], ["H", 0.6667, 0.6667, 0.2543], ["H", 0.8333, 0.0, 0.2543], ["H", 0.6667, 0.1667, 0.2543], ["H", 0.8333, 0.5, 0.2543], ["H", 0.0, 0.8333, 0.2543], ["H", 0.0, 0.3333, 0.2543], ["Si", 0.5021, 0.6957, 0.9481], ["Be", 0.4262, 0.8193, 0.7464], ["O", 0.5967, 0.5041, 0.7193], ["O", 0.3698, 0.7201, 0.7155], ["O", 0.6458, 0.8615, 0.878], ["O", 0.8717, 0.3437, 0.6715], ["O", 0.3506, 0.9428, 0.8598], ["O", 0.5981, 0.2615, 0.7076], ["O", 0.1739, 0.8332, 0.9659], ["O", 0.1552, 0.7563, 0.8227], ["Si", 0.8083, 0.5852, 0.8825], ["Si", 0.7534, 0.241, 0.942], ["O", 0.6937, 0.4304, 0.8691], ["O", 0.8881, 0.3576, 0.922], ["O", 0.9226, 0.1233, 0.6782], ["O", 0.9732, 0.6321, 0.6749], ["O", 0.9539, 0.6647, 0.8634], ["O", 0.3478, 0.6647, 0.9655], ["O", 0.492, 0.3615, 0.6706], ["Si", 0.6992, 0.9676, 0.8512], ["O", 0.0163, 0.7681, 0.7703], ["Be", 0.5978, 0.9748, 0.7951], ["O", 0.1944, 0.2212, 0.9145], ["O", 0.6746, 0.7174, 0.7559], ["O", 0.7433, 0.1306, 0.7958], ["O", 0.2698, 0.4492, 0.7274], ["Si", 0.0032, 0.5061, 0.6655], ["O", 0.4681, 0.9662, 0.6258], ["O", 0.6619, 0.0826, 0.6778], ["Si", 0.7262, 0.8859, 0.7538], ["Si", 0.9289, 0.8644, 0.9412], ["O", 0.4865, 0.5079, 0.6252], ["O", 0.8307, 0.692, 0.6271], ["O", 0.0217, 0.5121, 0.6297], ["O", 0.4924, 0.0045, 0.9672], ["O", 0.0601, 0.8758, 0.9219], ["Be", 0.3001, 0.3459, 0.7452], ["O", 0.2471, 0.4555, 0.8809], ["O", 0.0277, 0.1823, 0.8028], ["O", 0.2291, 0.432, 0.8241], ["Si", 0.9632, 0.5293, 0.93], ["O", 0.2045, 0.3696, 0.6282], ["O", 0.2666, 0.826, 0.6737], ["O", 0.1903, 0.8755, 0.6262], ["O", 0.7977, 0.951, 0.7227], ["Si", 0.1335, 0.7312, 0.7535], ["O", 0.6895, 0.8354, 0.6266], ["O", 0.1206, 0.6623, 0.9195], ["Si", 0.2865, 0.5541, 0.7022], ["O", 0.4524, 0.9562, 0.814], ["O", 0.8988, 0.5474, 0.8106], ["O", 0.538, 0.4652, 0.8257], ["Si", 0.332, 0.9313, 0.6467], ["O", 0.344, 0.6536, 0.6262], ["O", 0.447, 0.9776, 0.7176], ["O", 0.3063, 0.17, 0.9636], ["O", 0.9874, 0.5262, 0.9647], ["Si", 0.4972, 0.0688, 0.8441], ["Si", 0.6165, 0.5471, 0.7533], ["Be", 0.4366, 0.3868, 0.8003], ["O", 0.3441, 0.1818, 0.6254], ["O", 0.4947, 0.5408, 0.9651], ["Be", 0.1827, 0.1358, 0.7232], ["O", 0.8354, 0.8447, 0.6746], ["O", 0.4312, 0.0952, 0.6659], ["O", 0.1566, 0.7858, 0.7198], ["Si", 0.8229, 0.1791, 0.6637], ["O", 0.6403, 0.0798, 0.8572], ["O", 0.6464, 0.8204, 0.9669], ["Si", 0.483, 0.2524, 0.6466], ["O", 0.8187, 0.8801, 0.9205], ["O", 0.3489, 0.2519, 0.7199], ["O", 0.4211, 0.3443, 0.8781], ["O", 0.6604, 0.898, 0.8182], ["O", 0.3434, 0.6944, 0.8452], ["O", 0.149, 0.1909, 0.7511], ["Si", 0.2562, 0.3061, 0.8831], ["Si", 0.9113, 0.9862, 0.6961], ["O", 0.4974, 0.8289, 0.9273], ["Si", 0.1808, 0.1922, 0.9485], ["Be", 0.1006, 0.7527, 0.6889], ["Si", 0.4901, 0.9708, 0.933], ["O", 0.3369, 0.946, 0.9201], ["O", 0.8228, 0.1615, 0.6286], ["Si", 0.5444, 0.1016, 0.6959], ["O", 0.1406, 0.5235, 0.6841], ["O", 0.6289, 0.1211, 0.9213], ["Si", 0.178, 0.2599, 0.823], ["O", 0.5827, 0.8981, 0.7621], ["O", 0.0695, 0.0184, 0.7045], ["Si", 0.9072, 0.5914, 0.7769], ["O", 0.6871, 0.3211, 0.9629], ["O", 0.7408, 0.6881, 0.8793], ["O", 0.9761, 0.9781, 0.6266], ["O", 0.1576, 0.2044, 0.8565], ["Si", 0.6825, 0.7681, 0.8998], ["O", 0.8701, 0.0655, 0.8436], ["O", 0.5528, 0.6452, 0.9184], ["Si", 0.8426, 0.0688, 0.808], ["Si", 0.0138, 0.6159, 0.8365], ["Si", 0.3513, 0.5163, 0.6408], ["Si", 0.5396, 0.3729, 0.8525], ["Si", 0.3174, 0.824, 0.8342], ["O", 0.0224, 0.0248, 0.9618], ["Si", 0.2236, 0.524, 0.8512], ["O", 0.6307, 0.3106, 0.628], ["O", 0.4578, 0.4396, 0.7677], ["O", 0.8488, 0.5723, 0.916], ["Si", 0.1784, 0.8276, 0.9308], ["O", 0.3791, 0.5409, 0.6746], ["O", 0.8197, 0.1687, 0.9642], ["Be", 0.3183, 0.831, 0.7064], ["O", 0.1591, 0.3135, 0.9651], ["O", 0.2942, 0.7888, 0.765], ["O", 0.742, 0.5206, 0.7664], ["O", 0.2953, 0.2438, 0.8053], ["Be", 0.0313, 0.1188, 0.772], ["O", 0.5035, 0.2165, 0.8393], ["O", 0.0648, 0.5092, 0.8505], ["O", 0.0155, 0.5543, 0.7577], ["Si", 0.8325, 0.8355, 0.6404], ["O", 0.8583, 0.7331, 0.9647], ["O", 0.8632, 0.9835, 0.7768], ["Si", 0.5056, 0.3462, 0.7055]]}, "structure_after_r2scan": {"lattice_angstrom": [[9.228, 5.328, 0.0], [-9.228, 5.328, 0.0], [0.0, 0.0, 46.293]], "sites_fractional": [["Si", 0.003, 0.5, 0.595], ["Si", 0.1685, 0.8383, 0.5914], ["Si", 0.9964, 0.9961, 0.5918], ["Si", 0.1706, 0.3365, 0.5929], ["Si", 0.3348, 0.6641, 0.5912], ["Si", 0.333, 0.1678, 0.59], ["Si", 0.4993, 0.5012, 0.5899], ["Si", 0.6684, 0.8317, 0.5913], ["Si", 0.4948, 0.9919, 0.591], ["Si", 0.6601, 0.3272, 0.5926], ["Si", 0.8321, 0.6657, 0.5918], ["Si", 0.8317, 0.1634, 0.5936], ["C", 0.1672, 0.6679, 0.5798], ["C", 0.3342, 0.0016, 0.5772], ["C", 0.1639, 0.1655, 0.5795], ["C", 0.3322, 0.4988, 0.5766], ["C", 0.5011, 0.8304, 0.5781], ["C", 0.5001, 0.3341, 0.5775], ["C", 0.6671, 0.6655, 0.5774], ["C", 0.8329, 0.0005, 0.5781], ["C", 0.6644, 0.1627, 0.5796], ["C", 0.8323, 0.4962, 0.5811], ["C", 0.0001, 0.8317, 0.578], ["C", 0.9999, 0.3324, 0.5804], ["Si", 0.1664, 0.6665, 0.5382], ["Si", 0.3335, 0.0003, 0.537], ["Si", 0.1655, 0.1665, 0.5379], ["Si", 0.3328, 0.4997, 0.5369], ["Si", 0.5005, 0.8326, 0.5374], ["Si", 0.5004, 0.3337, 0.5371], ["Si", 0.6667, 0.6665, 0.5372], ["Si", 0.8333, 0.0004, 0.5377], ["Si", 0.6663, 0.1657, 0.5381], ["Si", 0.8332, 0.4991, 0.5386], ["Si", 0.0, 0.833, 0.5375], ["Si", 0.0001, 0.3331, 0.5386], ["C", 0.1667, 0.5, 0.5241], ["C", 0.3333, 0.8333, 0.5241], ["C", 0.1667, 1.0, 0.5241], ["C", 0.3333, 0.3333, 0.5241], ["C", 0.5, 0.6667, 0.5241], ["C", 0.5, 0.1667, 0.5241], ["C", 0.6667, 0.5, 0.5241], ["C", 0.8333, 0.8333, 0.5241], ["C", 0.6667, 1.0, 0.5241], ["C", 0.8333, 0.3333, 0.5241], ["C", 0.0, 0.6667, 0.5241], ["C", 0.0, 0.1667, 0.5241], ["Si", 0.1667, 0.5, 0.4832], ["Si", 0.3333, 0.8333, 0.4832], ["Si", 0.1667, 1.0, 0.4832], ["Si", 0.3333, 0.3333, 0.4832], ["Si", 0.5, 0.6667, 0.4832], ["Si", 0.5, 0.1667, 0.4832], ["Si", 0.6667, 0.5, 0.4832], ["Si", 0.8333, 0.8333, 0.4832], ["Si", 0.6667, 1.0, 0.4832], ["Si", 0.8333, 0.3333, 0.4832], ["Si", 0.0, 0.6667, 0.4832], ["Si", 0.0, 0.1667, 0.4832], ["C", 0.1667, 0.6667, 0.4696], ["C", 0.3333, 0.0, 0.4696], ["C", 0.1667, 0.1667, 0.4696], ["C", 0.3333, 0.5, 0.4696], ["C", 0.5, 0.8333, 0.4696], ["C", 0.5, 0.3333, 0.4696], ["C", 0.6667, 0.6667, 0.4696], ["C", 0.8333, 0.0, 0.4696], ["C", 0.6667, 0.1667, 0.4696], ["C", 0.8333, 0.5, 0.4696], ["C", 0.0, 0.8333, 0.4696], ["C", 0.0, 0.3333, 0.4696], ["Si", 0.1667, 0.6667, 0.4288], ["Si", 0.3333, 0.0, 0.4288], ["Si", 0.1667, 0.1667, 0.4288], ["Si", 0.3333, 0.5, 0.4288], ["Si", 0.5, 0.8333, 0.4288], ["Si", 0.5, 0.3333, 0.4288], ["Si", 0.6667, 0.6667, 0.4288], ["Si", 0.8333, 0.0, 0.4288], ["Si", 0.6667, 0.1667, 0.4288], ["Si", 0.8333, 0.5, 0.4288], ["Si", 0.0, 0.8333, 0.4288], ["Si", 0.0, 0.3333, 0.4288], ["C", 1.0, 0.5, 0.4153], ["C", 0.1667, 0.8333, 0.4153], ["C", 0.0, 0.0, 0.4153], ["C", 0.1667, 0.3333, 0.4153], ["C", 0.3333, 0.6667, 0.4153], ["C", 0.3333, 0.1667, 0.4153], ["C", 0.5, 0.5, 0.4153], ["C", 0.6667, 0.8333, 0.4153], ["C", 0.5, 1.0, 0.4153], ["C", 0.6667, 0.3333, 0.4153], ["C", 0.8333, 0.6667, 0.4153], ["C", 0.8333, 0.1667, 0.4153], ["Si", 1.0, 0.5, 0.3744], ["Si", 0.1667, 0.8333, 0.3744], ["Si", 0.0, 0.0, 0.3744], ["Si", 0.1667, 0.3333, 0.3744], ["Si", 0.3333, 0.6667, 0.3744], ["Si", 0.3333, 0.1667, 0.3744], ["Si", 0.5, 0.5, 0.3744], ["Si", 0.6667, 0.8333, 0.3744], ["Si", 0.5, 1.0, 0.3744], ["Si", 0.6667, 0.3333, 0.3744], ["Si", 0.8333, 0.6667, 0.3744], ["Si", 0.8333, 0.1667, 0.3744], ["C", 0.1667, 0.6667, 0.3608], ["C", 0.3333, 0.0, 0.3608], ["C", 0.1667, 0.1667, 0.3608], ["C", 0.3333, 0.5, 0.3608], ["C", 0.5, 0.8333, 0.3608], ["C", 0.5, 0.3333, 0.3608], ["C", 0.6667, 0.6667, 0.3608], ["C", 0.8333, 0.0, 0.3608], ["C", 0.6667, 0.1667, 0.3608], ["C", 0.8333, 0.5, 0.3608], ["C", 0.0, 0.8333, 0.3608], ["C", 0.0, 0.3333, 0.3608], ["H", 0.1667, 0.6667, 0.3377], ["H", 0.3333, 0.0, 0.3377], ["H", 0.1667, 0.1667, 0.3377], ["H", 0.3333, 0.5, 0.3377], ["H", 0.5, 0.8333, 0.3377], ["H", 0.5, 0.3333, 0.3377], ["H", 0.6667, 0.6667, 0.3377], ["H", 0.8333, 0.0, 0.3377], ["H", 0.6667, 0.1667, 0.3377], ["H", 0.8333, 0.5, 0.3377], ["H", 0.0, 0.8333, 0.3377], ["H", 0.0, 0.3333, 0.3377], ["Si", 0.9988, 0.5051, 0.9995], ["Si", 0.171, 0.8333, 0.0005], ["Si", 0.0025, 0.0023, 0.0013], ["Si", 0.1658, 0.3332, 0.0005], ["Si", 0.3345, 0.6644, 0.0003], ["Si", 0.3319, 0.167, 0.9996], ["Si", 0.4996, 0.5058, 0.9992], ["Si", 0.6626, 0.8305, 0.0012], ["Si", 0.499, 0.9986, 0.0015], ["Si", 0.67, 0.3312, 0.9981], ["Si", 0.8357, 0.6764, 0.9996], ["Si", 0.8305, 0.166, 0.9998], ["C", 0.1677, 0.6661, 0.0135], ["C", 0.3334, 0.0023, 0.0137], ["C", 0.1664, 0.1672, 0.0142], ["C", 0.3307, 0.4973, 0.0144], ["C", 0.4984, 0.8328, 0.0148], ["C", 0.5019, 0.3348, 0.0107], ["C", 0.6683, 0.6676, 0.0144], ["C", 0.834, 0.0002, 0.0126], ["C", 0.6666, 0.1666, 0.0141], ["C", 0.8316, 0.504, 0.0122], ["C", 0.0046, 0.8371, 0.0136], ["C", 0.9986, 0.3354, 0.0123], ["Si", 0.1671, 0.6662, 0.0543], ["Si", 0.3332, 0.0005, 0.0544], ["Si", 0.1666, 0.1665, 0.0548], ["Si", 0.3326, 0.4994, 0.0545], ["Si", 0.4994, 0.8328, 0.0548], ["Si", 0.5008, 0.3337, 0.0533], ["Si", 0.6668, 0.6662, 0.0545], ["Si", 0.8333, 0.9999, 0.0542], ["Si", 0.6667, 0.1669, 0.0544], ["Si", 0.8322, 0.5007, 0.0537], ["Si", 0.0008, 0.8341, 0.0545], ["Si", 0.9999, 0.3342, 0.0539], ["C", 0.1667, 0.5, 0.0679], ["C", 0.3333, 0.8333, 0.0679], ["C", 0.1667, 1.0, 0.0679], ["C", 0.3333, 0.3333, 0.0679], ["C", 0.5, 0.6667, 0.0679], ["C", 0.5, 0.1667, 0.0679], ["C", 0.6667, 0.5, 0.0679], ["C", 0.8333, 0.8333, 0.0679], ["C", 0.6667, 1.0, 0.0679], ["C", 0.8333, 0.3333, 0.0679], ["C", 0.0, 0.6667, 0.0679], ["C", 0.0, 0.1667, 0.0679], ["Si", 0.1667, 0.5, 0.1088], ["Si", 0.3333, 0.8333, 0.1088], ["Si", 0.1667, 1.0, 0.1088], ["Si", 0.3333, 0.3333, 0.1088], ["Si", 0.5, 0.6667, 0.1088], ["Si", 0.5, 0.1667, 0.1088], ["Si", 0.6667, 0.5, 0.1088], ["Si", 0.8333, 0.8333, 0.1088], ["Si", 0.6667, 1.0, 0.1088], ["Si", 0.8333, 0.3333, 0.1088], ["Si", 0.0, 0.6667, 0.1088], ["Si", 0.0, 0.1667, 0.1088], ["C", 0.1667, 0.6667, 0.1224], ["C", 0.3333, 0.0, 0.1224], ["C", 0.1667, 0.1667, 0.1224], ["C", 0.3333, 0.5, 0.1224], ["C", 0.5, 0.8333, 0.1224], ["C", 0.5, 0.3333, 0.1224], ["C", 0.6667, 0.6667, 0.1224], ["C", 0.8333, 0.0, 0.1224], ["C", 0.6667, 0.1667, 0.1224], ["C", 0.8333, 0.5, 0.1224], ["C", 0.0, 0.8333, 0.1224], ["C", 0.0, 0.3333, 0.1224], ["Si", 0.1667, 0.6667, 0.1632], ["Si", 0.3333, 0.0, 0.1632], ["Si", 0.1667, 0.1667, 0.1632], ["Si", 0.3333, 0.5, 0.1632], ["Si", 0.5, 0.8333, 0.1632], ["Si", 0.5, 0.3333, 0.1632], ["Si", 0.6667, 0.6667, 0.1632], ["Si", 0.8333, 0.0, 0.1632], ["Si", 0.6667, 0.1667, 0.1632], ["Si", 0.8333, 0.5, 0.1632], ["Si", 0.0, 0.8333, 0.1632], ["Si", 0.0, 0.3333, 0.1632], ["C", 1.0, 0.5, 0.1767], ["C", 0.1667, 0.8333, 0.1767], ["C", 0.0, 0.0, 0.1767], ["C", 0.1667, 0.3333, 0.1767], ["C", 0.3333, 0.6667, 0.1767], ["C", 0.3333, 0.1667, 0.1767], ["C", 0.5, 0.5, 0.1767], ["C", 0.6667, 0.8333, 0.1767], ["C", 0.5, 1.0, 0.1767], ["C", 0.6667, 0.3333, 0.1767], ["C", 0.8333, 0.6667, 0.1767], ["C", 0.8333, 0.1667, 0.1767], ["Si", 1.0, 0.5, 0.2176], ["Si", 0.1667, 0.8333, 0.2176], ["Si", 0.0, 0.0, 0.2176], ["Si", 0.1667, 0.3333, 0.2176], ["Si", 0.3333, 0.6667, 0.2176], ["Si", 0.3333, 0.1667, 0.2176], ["Si", 0.5, 0.5, 0.2176], ["Si", 0.6667, 0.8333, 0.2176], ["Si", 0.5, 1.0, 0.2176], ["Si", 0.6667, 0.3333, 0.2176], ["Si", 0.8333, 0.6667, 0.2176], ["Si", 0.8333, 0.1667, 0.2176], ["C", 0.1667, 0.6667, 0.2312], ["C", 0.3333, 0.0, 0.2312], ["C", 0.1667, 0.1667, 0.2312], ["C", 0.3333, 0.5, 0.2312], ["C", 0.5, 0.8333, 0.2312], ["C", 0.5, 0.3333, 0.2312], ["C", 0.6667, 0.6667, 0.2312], ["C", 0.8333, 0.0, 0.2312], ["C", 0.6667, 0.1667, 0.2312], ["C", 0.8333, 0.5, 0.2312], ["C", 0.0, 0.8333, 0.2312], ["C", 0.0, 0.3333, 0.2312], ["H", 0.1667, 0.6667, 0.2543], ["H", 0.3333, 0.0, 0.2543], ["H", 0.1667, 0.1667, 0.2543], ["H", 0.3333, 0.5, 0.2543], ["H", 0.5, 0.8333, 0.2543], ["H", 0.5, 0.3333, 0.2543], ["H", 0.6667, 0.6667, 0.2543], ["H", 0.8333, 0.0, 0.2543], ["H", 0.6667, 0.1667, 0.2543], ["H", 0.8333, 0.5, 0.2543], ["H", 0.0, 0.8333, 0.2543], ["H", 0.0, 0.3333, 0.2543], ["Si", 0.5029, 0.6891, 0.9482], ["Be", 0.4137, 0.7716, 0.7488], ["O", 0.5878, 0.4896, 0.7197], ["O", 0.3713, 0.7057, 0.7158], ["O", 0.6442, 0.8372, 0.8774], ["O", 0.8725, 0.3322, 0.6719], ["O", 0.3324, 0.9063, 0.8594], ["O", 0.5962, 0.2527, 0.7073], ["O", 0.1759, 0.8276, 0.9658], ["O", 0.1431, 0.7189, 0.8218], ["Si", 0.8015, 0.5576, 0.8823], ["Si", 0.7549, 0.234, 0.9423], ["O", 0.6836, 0.4004, 0.8704], ["O", 0.8929, 0.3479, 0.9225], ["O", 0.9139, 0.1065, 0.6793], ["O", 0.972, 0.6207, 0.6757], ["O", 0.942, 0.6275, 0.8618], ["O", 0.349, 0.6607, 0.9655], ["O", 0.4875, 0.3521, 0.6707], ["Si", 0.6933, 0.9458, 0.8514], ["O", 0.0071, 0.7299, 0.7708], ["Be", 0.5905, 0.9492, 0.7951], ["O", 0.1848, 0.1993, 0.9147], ["O", 0.6746, 0.6935, 0.7583], ["O", 0.7339, 0.1065, 0.7954], ["O", 0.2682, 0.4354, 0.7273], ["Si", 0.0012, 0.4952, 0.6655], ["O", 0.464, 0.9577, 0.6259], ["O", 0.6573, 0.0733, 0.6771], ["Si", 0.7197, 0.8599, 0.7542], ["Si", 0.9295, 0.8534, 0.9412], ["O", 0.4852, 0.5025, 0.6251], ["O", 0.829, 0.6849, 0.6268], ["O", 0.0181, 0.5038, 0.6299], ["O", 0.4923, 0.9982, 0.967], ["O", 0.0604, 0.8644, 0.9218], ["Be", 0.294, 0.3281, 0.7449], ["O", 0.2402, 0.4285, 0.8807], ["O", 0.0217, 0.1567, 0.8031], ["O", 0.2282, 0.403, 0.8239], ["Si", 0.9668, 0.5197, 0.9302], ["O", 0.2024, 0.3643, 0.6281], ["O", 0.2669, 0.8166, 0.6742], ["O", 0.1875, 0.8687, 0.6267], ["O", 0.7872, 0.9238, 0.7229], ["Si", 0.1245, 0.6955, 0.7534], ["O", 0.6874, 0.8291, 0.6266], ["O", 0.1236, 0.6536, 0.9196], ["Si", 0.2848, 0.54, 0.702], ["O", 0.4421, 0.9257, 0.8141], ["O", 0.8891, 0.504, 0.8093], ["O", 0.5305, 0.4325, 0.8261], ["Si", 0.3288, 0.9218, 0.647], ["O", 0.3432, 0.6486, 0.6264], ["O", 0.4432, 0.9702, 0.717], ["O", 0.3047, 0.1632, 0.964], ["O", 0.9891, 0.5201, 0.9648], ["Si", 0.4802, 0.0345, 0.8446], ["Si", 0.6096, 0.5225, 0.7542], ["Be", 0.4288, 0.3556, 0.8006], ["O", 0.341, 0.1768, 0.6254], ["O", 0.4946, 0.5355, 0.9655], ["Be", 0.1762, 0.1189, 0.7232], ["O", 0.8296, 0.8297, 0.6743], ["O", 0.4271, 0.0871, 0.6657], ["O", 0.1565, 0.7642, 0.7209], ["Si", 0.8202, 0.1675, 0.6638], ["O", 0.6234, 0.0475, 0.858], ["O", 0.6474, 0.8145, 0.9668], ["Si", 0.4794, 0.2447, 0.6464], ["O", 0.8179, 0.8626, 0.9199], ["O", 0.3424, 0.2352, 0.7194], ["O", 0.4134, 0.3173, 0.8791], ["O", 0.6582, 0.8766, 0.8183], ["O", 0.3355, 0.6643, 0.8446], ["O", 0.1433, 0.1743, 0.751], ["Si", 0.2483, 0.2792, 0.8832], ["Si", 0.9034, 0.9675, 0.6964], ["O", 0.4996, 0.8222, 0.9271], ["Si", 0.177, 0.1812, 0.949], ["Be", 0.1022, 0.738, 0.6897], ["Si", 0.492, 0.964, 0.9329], ["O", 0.3386, 0.9386, 0.9199], ["O", 0.8229, 0.1538, 0.6288], ["Si", 0.5409, 0.0926, 0.6954], ["O", 0.14, 0.5134, 0.6841], ["O", 0.6309, 0.1148, 0.9214], ["Si", 0.1727, 0.2301, 0.823], ["O", 0.5726, 0.8659, 0.7628], ["O", 0.0617, 0.9999, 0.7049], ["Si", 0.8965, 0.5525, 0.7759], ["O", 0.6895, 0.3157, 0.9629], ["O", 0.7362, 0.6624, 0.8795], ["O", 0.9728, 0.9712, 0.6268], ["O", 0.1514, 0.1755, 0.8566], ["Si", 0.6818, 0.7471, 0.8996], ["O", 0.8627, 0.0524, 0.8438], ["O", 0.5494, 0.6327, 0.9187], ["Si", 0.8354, 0.0479, 0.808], ["Si", 0.0026, 0.5768, 0.8354], ["Si", 0.3496, 0.5098, 0.6404], ["Si", 0.5305, 0.3424, 0.8534], ["Si", 0.3048, 0.7904, 0.8335], ["O", 0.0203, 0.015, 0.9616], ["Si", 0.2178, 0.494, 0.8506], ["O", 0.6272, 0.3034, 0.628], ["O", 0.4501, 0.4154, 0.7683], ["O", 0.8492, 0.5572, 0.9158], ["Si", 0.1807, 0.8193, 0.9308], ["O", 0.3774, 0.5303, 0.6743], ["O", 0.8193, 0.161, 0.9646], ["Be", 0.3217, 0.8204, 0.7073], ["O", 0.1576, 0.3049, 0.965], ["O", 0.2813, 0.7431, 0.7663], ["O", 0.731, 0.4863, 0.7658], ["O", 0.2878, 0.2109, 0.8052], ["Be", 0.0252, 0.0991, 0.7719], ["O", 0.488, 0.1832, 0.841], ["O", 0.0566, 0.4733, 0.8496], ["O", 0.0035, 0.5179, 0.7556], ["Si", 0.8293, 0.827, 0.6401], ["O", 0.8585, 0.7234, 0.9647], ["O", 0.8572, 0.9633, 0.7765], ["Si", 0.4995, 0.3329, 0.7053]]}, "definitions": "The barrier for holes is the channel's valence edge less the insulator's, and that for electrons is the insulator's conduction edge less the channel's. By our own rule, the glass's valence edge passes over one filled level for every 20 anions, which in oxides usually puts it 0.2 to 0.7 eV under the highest, and with nitrogen can put it further. Its conduction edge passes over up to as many empty levels that are spread over fewer than ten atoms.", "run_times": ["r²SCAN and HSE06 on the channel's crystal (8 atoms): 8 s on 16 vCPUs (Intel Xeon).", "melt, quench and vibrations of the glass with PET-MAD, 6 runs (126 atoms): 2,245 to 2,468 s each on 4 vCPUs (AMD EPYC).", "r²SCAN relaxation of the glass in the DFT code, 6 runs (126 atoms): 110 to 371 s each on 16 vCPUs (AMD EPYC).", "levels of the glass in the DFT code, once with HSE06 and twice with dielectric-dependent PBE0, 6 runs (126 atoms): 200 to 376 s each on 16 vCPUs (AMD EPYC, Intel Xeon).", "melt and quench of the insulator on the channel with PET-MAD, 10 runs (292 atoms): 697 to 2,661 s each on 16 vCPUs (AMD EPYC, Intel Xeon).", "r²SCAN relaxation of the stack in the DFT code, 10 runs (388 atoms): 176 to 300 s each on 16 vCPUs (AMD EPYC, Intel Xeon)."]}